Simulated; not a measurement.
{"formula": "Hf6PtSn2", "space_group": "P-62m", "property": "relaxed structure and formation energy", "method": {"name": "r²SCAN", "program": "dft", "known_error": "On alloys and other crystals with few anions or none in our tests, it missed measured formation enthalpies by 0.05 eV per atom and volumes by 1.5% on average. Its competing phases and elements may have used any of our builds. Put on one zero, their energies agreed within 0.13 meV per atom in nine of ten, but about one magnetic run in fifty ended in another state."}, "notes": ["A learned potential took the relaxation's first steps, and DFT finished it. No distortion of lower symmetry was looked for, except any that an order of spins or orbitals brings, so the crystal may be unstable against one.", "The values with spin–orbit coupling rest on a further run, with no atom moved. All the others leave it out.", "The hull is built from a list of measured and predicted phases of these elements, in the same method. Most of those were relaxed by a learned potential and then loosely by DFT, which in a few left the potential's cell as it was.", "In our tests the cohesive energies of 22 transition metals missed by 0.4 eV per atom on average, and a compound carries its elements' errors in proportion.", "The states at the Fermi level are averaged over about 0.1 eV.", "A label such as Hf1 counts that element's sites, in the structure's order.", "The formation energy is relative to hcp Hf, fcc Pt and grey Sn.", "Our list of phases has no other structure of this formula, so none was compared.", "r²SCAN puts grey tin, the reference for Sn, about 0.1 eV per atom too far below white tin, the metal (against the real difference in Mehl et al., arXiv:2010.07168). So a metal's formation energy can be about 0.1 eV too high for each Sn atom, as our fit to measured intermetallics also finds, with a wide scatter. That changes its energy above the hull only where elemental Sn is a competing phase."], "values": {"formation_energy_eV_per_atom": -0.563, "energy_above_hull_meV_per_atom": 0, "cohesive_energy_eV_per_atom": 6.16, "band_gap_eV": 0.0, "states_at_fermi_level_per_eV_per_atom": 0.59, "unenhanced_sommerfeld_coefficient_mJ_per_K2_per_mol_of_atoms": 1.39, "density_g_per_cm3": 13.04, "volume_Å3_per_atom": 21.27, "magnetic_order": "none", "formation_energy_with_spin_orbit_eV_per_atom": -0.568, "band_gap_with_spin_orbit_eV": 0.0, "states_at_fermi_level_with_spin_orbit_per_eV_per_atom": 0.6, "dimensions_of_bonding": 3, "is_polar": false, "nearest_neighbours_Å": {"Hf–Pt": 2.68, "Hf–Sn": 3.0}, "neighbours": {"Hf1": "4 Sn at 3.00 Å, 1 Pt at 3.15 Å and 8 Hf (2 at 3.26, 4 at 3.28 and 2 at 3.52 Å)", "Hf2": "2 Pt at 2.68 Å (82° apart), 2 Sn at 3.00 Å and 10 Hf at 3.26 to 3.52 Å", "Pt": "9 Hf (6 at 2.68 and 3 at 3.15 Å)", "Sn": "9 Hf at 3.00 Å and 2 Sn at 3.52 Å"}, "shortest_distances_of_other_pairs_Å": {"Pt–Pt": 3.52}, "lowest_mixture_of_other_formulas": [{"formula": "Hf5Sn3", "space_group": "P6_3/mcm", "share_of_atoms": 0.593, "formation_energy_eV_per_atom": -0.433, "structure_is_from": "the Materials Project"}, {"formula": "Hf2Pt", "space_group": "Fd-3m", "share_of_atoms": 0.333, "formation_energy_eV_per_atom": -0.846, "structure_is_by_analogy": true}, {"formula": "Hf", "share_of_atoms": 0.074}], "energy_above_that_mixture_meV_per_atom": -24}, "structure": {"cell": {"a": 7.927, "c": 3.517}, "sites": [["Hf", "3f", 0.3978, 0, 0], ["Hf", "3g", 0.7448, 0, 0.5], ["Pt", "1a", 0, 0, 0], ["Sn", "2d", "1/3", "2/3", 0.5]], "relaxed_in": "r²SCAN", "before_relaxation": {"source": "a calculated one, made by putting other elements into a structure from the Materials Project or the Crystallography Open Database and relaxing it with the learned potential PET-OMat", "space_group": "P-62m", "cell": {"a": 8.021, "c": 3.462}, "sites": [["Hf", "3f", 0.3948, 0, 0], ["Hf", "3g", 0.7423, 0, 0.5], ["Pt", "1a", 0, 0, 0], ["Sn", "2d", "1/3", "2/3", 0.5]]}}, "notes_on_the_results": {"notes": ["The relaxed crystal is itself among the listed phases, one from Alexandria.", "No lower state came from starting with parallel or opposed spins."]}, "run_times": {"relaxation_and_ground_state": ["The learned potential PET-MAD, first guess at the structure, which DFT may not use (9 atoms): 11 s on 4 vCPUs (AMD EPYC).", "r²SCAN single point, 10 runs: from 16 s (9 atoms, 63 k-points, spin-polarised) to 2.1 min (9 atoms, 250 k-points, spin-polarised, light settings) on 4 vCPUs, summing to 9.5 min.", "r²SCAN single point, 2 runs (spin-polarised, light settings): 14 s (9 atoms, 250 k-points) and 59 s (18 atoms, 180 k-points) on 16 vCPUs (Intel Xeon).", "r²SCAN relaxation (9 atoms, 275 k-points, 6 steps): 15 s on 16 vCPUs (AMD EPYC).", "r²SCAN single point with band energies (9 atoms, 275 k-points, bands at 140 k-points): 35 s on 4 vCPUs (Intel Xeon 6975P-C).", "r²SCAN single point with density of states (9 atoms, 128 k-points, 1,024-point k-mesh for the density of states): 56 s on 4 vCPUs (Intel Xeon Platinum 8259CL).", "r²SCAN+SOC single point with density of states (9 atoms, 128 k-points, 1,024-point k-mesh for the density of states): 31 s on 16 vCPUs (AMD EPYC).", "Together these used 76 vCPU-minutes."]}}